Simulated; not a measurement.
{"formula": "Bi2Te2S", "space_group": "R3m", "property": "electronic permittivity and Born charges", "method": {"name": "HSE06 perturbation theory, with the ions held, on the structure from r²SCAN+rVV10", "program": "dft", "known_error": "In our tests of HSE06 on 19 crystals without moments, the electronic permittivity was typically 2% from the measured one, and at worst 35% too low."}, "notes": ["Those differ slightly, which adds to the error of any difference between the runs, and can by itself fail a check.", "The indices and the reflectance, at normal incidence, hold well below the gap and above the vibrations, and the polarisability is by Clausius and Mossotti's relation. A single permittivity is a mean over directions, and the single index and the reflectance follow from the mean electronic permittivity. The principal indices are listed lowest first, and the birefringence is their spread.", "Tensors have x along a and y in the plane of a and b, and a Born tensor is that of the atom at its site's listed position, with a row for each direction of the field. An element's sites are numbered in the structure's order.", "The structure's stability wasn't tested in HSE06.", "The remaining notes are on the crystal's structure and ground state.", "Without spin–orbit coupling, the gap in r²SCAN+rVV10 of a compound of Pb, Bi or Po can be far wider than the real one, as it is in PbTe and Bi₂Te₃.", "With spin–orbit coupling a gap in r²SCAN+rVV10 is usually too narrow, so it needn't be nearer the real one than the gap without."], "caution": "Some of these results are doubtful; see the notes after them.", "structure": {"cell": {"a": 4.272, "c": 30.088}, "sites": [["Bi", "3a", 0, 0, 0], ["Bi", "3a", 0, 0, 0.1934], ["Te", "3a", 0, 0, 0.3917], ["Te", "3a", 0, 0, 0.5951], ["S", "3a", 0, 0, 0.8171]], "relaxed_in": "r²SCAN+rVV10", "starting_structure": "a calculated one from the Alexandria database"}, "values": {"electronic_permittivity": 18.7, "refractive_index": 4.32, "principal_refractive_indices": [3.586, 4.647, 4.647], "birefringence": 1.062, "reflectance_below_the_gap": 0.39, "electronic_polarisability_Å3_per_formula_unit": 32.4, "electronic_permittivity_tensor": [[21.6, 0, 0], [0, 21.6, 0], [0, 0, 12.9]], "born_charges_e": [{"site": "Bi1", "mean": 4.97, "tensor": [[6.15, 0, 0], [0, 6.15, 0], [0, 0, 2.62]]}, {"site": "Bi2", "mean": 6.5, "tensor": [[8.19, 0, 0], [0, 8.19, 0], [0, 0, 3.13]]}, {"site": "Te1", "mean": -2.3, "tensor": [[-3.4, 0, 0], [0, -3.4, 0], [0, 0, -0.1]]}, {"site": "Te2", "mean": -4.48, "tensor": [[-4.97, 0, 0], [0, -4.97, 0], [0, 0, -3.51]]}, {"site": "S", "mean": -4.69, "tensor": [[-5.97, 0, 0], [0, -5.97, 0], [0, 0, -2.15]]}]}, "ground_state": {"method": "r²SCAN+rVV10", "program": "dft", "energy_above_hull_meV_per_atom": 51, "magnetic_order": "none"}, "notes_on_the_results": {"notes": ["The field's first k-mesh was too coarse, so HSE06's response is from a finer one.", "Where the gap without exact exchange is narrow or closed, as it is here, HSE06's electronic permittivity can be far off. In our test on PbS, as HSE06 relaxed it, it was 24% too low.", "Spin–orbit coupling closes the gap in r²SCAN+rVV10, so these values, which leave it out, may be far off.", "The remaining notes are on the crystal's structure and ground state.", "The crystal lies 51 meV per atom above another structure of this formula, a measured one (COD 9012420) in space group R-3m."]}, "run_times": {"this_property": ["HSE06 single point (5 atoms, 50 k-points): 14 s on 16 vCPUs (AMD EPYC).", "HSE06 DFPT permittivity and Born charges with their ground state (5 atoms, 50 k-points): 6.4 min on 16 vCPUs (AMD EPYC).", "HSE06 DFPT permittivity and Born charges with their ground state (5 atoms, 256 k-points, 1,536-point k-mesh for the field's response in a reduced basis, 3,200-point k-mesh for the sum of the electric susceptibility, 3×3×3 k-mesh for the exact exchange in that response): 28 min on 32 vCPUs (Intel Xeon).", "r²SCAN DFPT permittivity and Born charges with their ground state (5 atoms, 50 k-points): 75 s on 4 vCPUs (AMD EPYC).", "r²SCAN DFPT permittivity and Born charges with their ground state (5 atoms, 169 k-points, 800-point k-mesh for the density and further k-points of its own for the field's response): 82 s on 16 vCPUs (AMD EPYC).", "Together these used 17 vCPU-hours."]}}